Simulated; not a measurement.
{"formula": "Lu(NO3)(OH)2", "space_group": "P2_1", "property": "electric field gradients and quadrupole couplings", "method": {"name": "r²SCAN+rVV10", "program": "dft", "known_error": "In our tests on 74 crystals, 83 quadrupole couplings of various elements lay typically 10% from the measured ones, and within 25% four times in five, though small ones can be far off."}, "notes": ["The gradients are for atoms at rest. Vzz is the tensor's principal value of largest size. A coupling is the size of eQVzz/h, for the isotope's tabulated quadrupole moment Q (Stone, IAEA, INDC(NDS)-0833, 2021). A site's number counts its element's sites in the structure's order.", "Spin–orbit coupling is left out, which can move the gradients at and beside Lu. In our tests it moved some heavy elements' by next to nothing, and Bi's in Bi₂Se₃ by over half.", "Our tests had no ²H, and no ¹⁴N in a molecule. Where water or a CH₃, NH₃ or NH₄ group turns, a measured coupling is an average, and can be far smaller.", "The remaining notes are on the crystal's structure and ground state.", "The gap in r²SCAN+rVV10 is typically 20 to 30% too narrow, by our tests."], "caution": "Some of these results are doubtful; see the notes after them.", "structure": {"cell": {"a": 6.131, "b": 3.543, "c": 7.685, "beta": 95.65}, "sites": [["Lu", "2a", 0.2393, 0, 0.4121], ["N", "2a", 0.2781, 0.3493, 0.08], ["H", "2a", 0.0916, 0.0073, 0.7535], ["H", "2a", 0.3315, 0.4841, 0.6908], ["O", "2a", 0.017, 0.0103, 0.6366], ["O", "2a", 0.1455, 0.0866, 0.101], ["O", "2a", 0.311, 0.4693, 0.9369], ["O", "2a", 0.3763, 0.4934, 0.5739], ["O", "2a", 0.38, 0.4828, 0.2203]], "relaxed_in": "r²SCAN+rVV10", "starting_structure": "a guess, made by putting other elements into another crystal's structure, and relaxing or resizing it with learned potentials"}, "values": {"sites": {"Lu": {"Vzz_1e21_V_per_m2": -9.39, "asymmetry": 0.8, "isotope": "175Lu", "quadrupole_coupling_size_MHz": 792, "highest_NQR_line_MHz": 158}, "N": {"Vzz_1e21_V_per_m2": -0.96, "asymmetry": 0.77, "Vzz_axis": "at 85° to its shortest bond (to O)", "isotope": "14N", "quadrupole_coupling_size_MHz": 0.475, "highest_NQR_line_MHz": 0.448}, "H1": {"Vzz_1e21_V_per_m2": 4.23, "asymmetry": 0.02, "isotope": "2H", "quadrupole_coupling_size_MHz": 0.292, "highest_NQR_line_MHz": 0.22}, "H2": {"Vzz_1e21_V_per_m2": 4.2, "asymmetry": 0.01, "isotope": "2H", "quadrupole_coupling_size_MHz": 0.29, "highest_NQR_line_MHz": 0.218}, "O1": {"Vzz_1e21_V_per_m2": 12.0, "asymmetry": 0.04, "isotope": "17O", "quadrupole_coupling_size_MHz": 7.41, "highest_NQR_line_MHz": 2.22}, "O2": {"Vzz_1e21_V_per_m2": 21.1, "asymmetry": 0.69, "isotope": "17O", "quadrupole_coupling_size_MHz": 13.0, "highest_NQR_line_MHz": 3.63}, "O3": {"Vzz_1e21_V_per_m2": -20.6, "asymmetry": 0.94, "isotope": "17O", "quadrupole_coupling_size_MHz": 12.7, "highest_NQR_line_MHz": 3.4}, "O4": {"Vzz_1e21_V_per_m2": 11.2, "asymmetry": 0.05, "isotope": "17O", "quadrupole_coupling_size_MHz": 6.94, "highest_NQR_line_MHz": 2.08}, "O5": {"Vzz_1e21_V_per_m2": 22.3, "asymmetry": 0.58, "isotope": "17O", "quadrupole_coupling_size_MHz": 13.8, "highest_NQR_line_MHz": 3.92}}}, "ground_state": {"method": "r²SCAN+rVV10", "program": "dft", "energy_above_hull_meV_per_atom": 0, "magnetic_order": "none"}, "notes_on_the_results": {"notes": ["By Löwdin's projections, N's p orbital along the axis of Vzz holds 1.15 electrons, and the two across it 0.98 each on average. These counts move charge from anions to cations, so they compare only between sites with like neighbours, and to about 0.03 electron. In our tests an imbalance of under 0.2 electron followed the gradient poorly.", "Where the asymmetry is near 1, Vzz's sign and axis say little."]}, "run_times": {"this_property": ["r²SCAN+rVV10 single point with electric field gradients (18 atoms, 240 k-points): 17 s on 16 vCPUs (Intel Xeon).", "r²SCAN+rVV10 single point (18 atoms, 240 k-points): 17 s on 16 vCPUs (Intel Xeon).", "Together these used 9.1 vCPU-minutes."]}}